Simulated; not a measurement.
{"formula": "K2CdSb(SH)S3", "space_group": "P-1", "property": "effective masses", "method": {"name": "r²SCAN+rVV10 without spin–orbit coupling or phonons, as the bare bands' conductivity masses, averaged over each edge's carriers at 300 K", "program": "The DFT code and BoltzTraP2 26.3.1", "known_error": "In our tests against HSE06 with spin–orbit coupling, r²SCAN's mean masses were 8% off for the electrons of 12 semiconductors and 13% off for the holes of nine, which were mostly too light."}, "notes": ["A carrier's mass is the harmonic mean over directions.", "The distance to the next band is the least at one k-point, among the states within 0.1 eV of the edge.", "Spin–orbit coupling on its heavy atoms can change the masses markedly.", "Coordinates of k are in the reciprocal axes of the conventional cell.", "The remaining notes are on the crystal's structure and ground state.", "The gap in r²SCAN+rVV10 is typically 20 to 30% too narrow, by our tests."], "structure": {"cell": {"a": 7.195, "b": 7.477, "c": 8.756, "alpha": 77.16, "beta": 88.62, "gamma": 87.39}, "sites": [["K", "2i", 0.203, 0.1533, 0.0564], ["K", "2i", 0.2613, 0.8798, 0.5741], ["Cd", "2i", 0.2591, 0.6157, 0.2042], ["Sb", "2i", 0.2605, 0.3786, 0.6146], ["H", "2i", 0.3842, 0.6365, 0.8766], ["S", "2i", 0.0012, 0.1841, 0.7065], ["S", "2i", 0.2064, 0.602, 0.9217], ["S", "2i", 0.3133, 0.2923, 0.362], ["S", "2i", 0.4892, 0.1658, 0.7631]], "relaxed_in": "r²SCAN+rVV10", "starting_structure": "a calculated one from the Open Quantum Materials Database"}, "values": {"electron_mass_mₑ": 1.3, "electron_masses_by_direction_mₑ": {"at 5° from [110]": 0.58, "at 19° from [1−1−1]": 2.4, "at 12° from [1−11]": 5.7}, "electron_density_of_states_mass_mₑ": 2.5, "effective_density_of_conduction_states_at_300_K_per_cm3": 1e+20, "conduction_bottom_at": "zone-boundary point k = (0, 0.5, 0)", "distance_to_the_next_conduction_band_eV": 0.1, "hole_mass_mₑ": 2.7, "hole_masses_by_direction_mₑ": {"at 3° from [011]": 1.3, "at 3° from the normal to the bc plane": 3.3, "at 10° from [01−1]": 21}, "hole_density_of_states_mass_mₑ": 5.4, "effective_density_of_valence_states_at_300_K_per_cm3": 3.1e+20, "valence_top_at": "near k = (0, 0.3, 0.25)", "distance_to_the_next_valence_band_eV": 0.02}, "ground_state": {"method": "r²SCAN+rVV10", "program": "dft", "energy_above_hull_meV_per_atom": 0, "magnetic_order": "none"}, "run_times": {"this_property": ["r²SCAN+rVV10 single point with band energies, 6 runs (18 atoms, 24 k-points): from 8 s (bands at 1 k-point) to 41 s (bands at 320 k-points) on 16 vCPUs (AMD EPYC), summing to 2.3 min.", "BoltzTraP2, band interpolation and Boltzmann transport (18 atoms, 8 bands, 578 irreducible k-points): 6 s on 4 vCPUs (AMD EPYC).", "Together these used 37 vCPU-minutes."]}}